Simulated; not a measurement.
{"formula": "Y2PtSi2", "space_group": "C2/m", "property": "relaxed structure and formation energy", "method": {"name": "r²SCAN", "program": "dft", "known_error": "On alloys and other crystals with few anions or none in our tests, it missed measured formation enthalpies by 0.05 eV per atom and volumes by 1.5% on average. Its competing phases and elements may have used any of our builds. Put on one zero, their energies agreed within 0.13 meV per atom in nine of ten, but about one magnetic run in fifty ended in another state."}, "notes": ["A learned potential took the relaxation's first steps, and DFT finished it. No distortion of lower symmetry was looked for, except any that an order of spins or orbitals brings, so the crystal may be unstable against one.", "The values with spin–orbit coupling rest on a further run, with no atom moved and the spins started along c. All the others leave it out.", "The hull is built from a list of measured and predicted phases of these elements, in the same method. Most of those were relaxed by a learned potential and then loosely by DFT, which in a few left the potential's cell as it was.", "In our tests the cohesive energies of 22 transition metals missed by 0.4 eV per atom on average, and a compound carries its elements' errors in proportion.", "The states at the Fermi level are averaged over about 0.1 eV.", "A label such as Y1 counts that element's sites, in the structure's order.", "The formation energy is relative to hcp Y (ferromagnetic in r²SCAN, unlike the real metal; the moments lower that metal by about 40 meV per Y atom), fcc Pt and diamond Si.", "Our list of phases has no other structure of this formula, so none was compared.", "r²SCAN can give a metal moments that are too large, or that the real one lacks, and can choose the wrong order."], "caution": "Some of these results are doubtful; see the notes after them.", "values": {"formation_energy_eV_per_atom": -1.121, "energy_above_hull_meV_per_atom": 15, "cohesive_energy_eV_per_atom": 5.77, "band_gap_eV": 0.0, "states_at_fermi_level_per_eV_per_atom": 0.49, "unenhanced_sommerfeld_coefficient_mJ_per_K2_per_mol_of_atoms": 1.15, "density_g_per_cm3": 7.13, "volume_Å3_per_atom": 19.98, "magnetic_order": "ferromagnetic", "kind_of_order_is_decided_in_this_method": false, "net_moment_μB_per_formula_unit": 0.5, "formation_energy_with_spin_orbit_eV_per_atom": -1.116, "band_gap_with_spin_orbit_eV": 0.0, "states_at_fermi_level_with_spin_orbit_per_eV_per_atom": 0.5, "dimensions_of_bonding": 3, "is_polar": false, "nearest_neighbours_Å": {"Pt–Si": 2.47, "Si–Si": 2.47, "Y–Si": 2.98}, "neighbours": {"Y1": "7 Si at 2.98 to 3.24 Å, 4 Pt (1 at 2.98, 2 at 3.08 and 1 at 3.17 Å) and 4 Y (1 at 3.54, 1 at 3.66 and 2 at 3.68 Å)", "Y2": "6 Si (2 at 3.02, 2 at 3.03 and 2 at 3.04 Å), 2 Pt at 3.11 Å and 6 Y at 3.49 to 3.68 Å", "Pt": "4 Si (2 at 2.47, 1 at 2.51 and 1 at 2.75 Å) and 6 Y at 2.98 to 3.17 Å", "Si1": "3 Pt (2 at 2.47 and 1 at 2.75 Å), 1 Si at 2.57 Å and 6 Y at 2.99 to 3.24 Å", "Si2": "1 Si at 2.47 Å, 1 Pt at 2.51 Å (Si–Si–Pt 112°) and 7 Y at 2.98 to 3.04 Å"}, "shortest_distances_of_other_pairs_Å": {"Pt–Pt": 3.71}, "lowest_mixture_of_other_formulas": [{"formula": "YPtSi", "space_group": "Pmmn", "share_of_atoms": 0.6, "formation_energy_eV_per_atom": -1.292, "structure_is_by_analogy": true}, {"formula": "YSi", "space_group": "Cmcm", "share_of_atoms": 0.4, "formation_energy_eV_per_atom": -0.9, "structure_is_from": "the Materials Project"}], "energy_above_that_mixture_meV_per_atom": 15}, "structure": {"cell": {"a": 10.365, "b": 4.277, "c": 10.233, "beta": 118.26}, "sites": [["Y", "4i", 0.0096, 0, 0.3259], ["Y", "4i", 0.1903, 0, 0.1064], ["Pt", "4i", 0.269, 0, 0.6562], ["Si", "4i", 0.3596, 0, 0.4434], ["Si", "4i", 0.4874, 0, 0.114]], "relaxed_in": "r²SCAN", "before_relaxation": {"source": "a calculated one from the Open Quantum Materials Database", "space_group": "C2/m", "cell": {"a": 10.374, "b": 4.292, "c": 10.186, "beta": 117.95}, "sites": [["Y", "4i", 0.0059, 0, 0.3253], ["Y", "4i", 0.1888, 0, 0.1078], ["Pt", "4i", 0.2726, 0, 0.6548], ["Si", "4i", 0.3593, 0, 0.4426], ["Si", "4i", 0.4837, 0, 0.1135]]}}, "notes_on_the_results": {"notes": ["A rougher run with slight opposed spins ended close enough in energy to parallel spins that those may not be the lowest, so the kind of order isn't decided.", "The relaxed crystal is itself among the listed phases, one from OQMD."]}, "run_times": {"relaxation_and_ground_state": ["The learned potential PET-MAD, first guess at the structure, which DFT may not use (10 atoms): 11 s on 4 vCPUs (Intel Xeon).", "r²SCAN single point, 2 runs (10 atoms): 17 s (64 k-points, spin-polarised) and 17 s (240 k-points, light settings) on 4 vCPUs (AMD EPYC).", "r²SCAN single point, 19 runs: from 10 s (10 atoms, 240 k-points, spin-polarised, light settings) to 62 s (20 atoms, 144 k-points, spin-polarised, light settings) on 16 vCPUs (AMD EPYC), summing to 8.6 min.", "r²SCAN relaxation, 2 runs (10 atoms, 240 k-points, 6 steps): 16 s and 28 s (spin-polarised) on 16 vCPUs (AMD EPYC).", "r²SCAN single point, 2 runs (20 atoms, spin-polarised, light settings): 67 s (120 k-points) and 79 s (144 k-points) on 16 vCPUs (AMD EPYC).", "r²SCAN single point with band energies (10 atoms, 480 k-points, bands at 282 k-points, spin-polarised): 35 s on 16 vCPUs (AMD EPYC).", "r²SCAN single point with density of states (10 atoms, 120 k-points, 960-point k-mesh for the density of states, spin-polarised): 23 s on 16 vCPUs (AMD EPYC).", "r²SCAN+SOC single point with density of states (10 atoms, 120 k-points, 960-point k-mesh for the density of states): 2.5 min on 16 vCPUs (AMD EPYC).", "Together these used 4.1 vCPU-hours."]}}